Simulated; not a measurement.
{"formula": "ScMgPtAu", "space_group": "F-43m", "property": "relaxed structure and formation energy", "method": {"name": "r²SCAN", "program": "dft", "known_error": "On alloys and other crystals with few anions or none in our tests, it missed measured formation enthalpies by 0.05 eV per atom and volumes by 1.5% on average. Its competing phases and elements may have used any of our builds. Put on one zero, their energies agreed within 0.13 meV per atom in nine of ten, but about one magnetic run in fifty ended in another state."}, "notes": ["A learned potential took the relaxation's first steps, and DFT finished it. No distortion of lower symmetry was looked for, except any that an order of spins or orbitals brings, so the crystal may be unstable against one.", "The values with spin–orbit coupling rest on a further run, with no atom moved. All the others leave it out.", "The hull is built from a list of measured and predicted phases of these elements, in the same method. Most of those were relaxed by a learned potential and then loosely by DFT, which in a few left the potential's cell as it was.", "In our tests the cohesive energies of 22 transition metals missed by 0.4 eV per atom on average, and a compound carries its elements' errors in proportion.", "The states at the Fermi level are averaged over about 0.1 eV.", "The formation energy is relative to hcp Sc (ferromagnetic in r²SCAN, unlike the real metal; the moments lower that metal by about 40 meV per Sc atom), hcp Mg, fcc Pt and fcc Au.", "Our list of phases has no other structure of this formula, so none was compared."], "structure": {"cell": {"a": 6.542}, "sites": [["Sc", "4a", 0, 0, 0], ["Mg", "4b", 0.5, 0.5, 0.5], ["Pt", "4c", 0.25, 0.25, 0.25], ["Au", "4d", 0.75, 0.75, 0.75]], "relaxed_in": "r²SCAN", "before_relaxation": {"source": "a calculated one from the Open Quantum Materials Database", "space_group": "F-43m", "cell": {"a": 6.568}, "sites": [["Sc", "4a", 0, 0, 0], ["Mg", "4b", 0.5, 0.5, 0.5], ["Pt", "4c", 0.25, 0.25, 0.25], ["Au", "4d", 0.75, 0.75, 0.75]]}}, "values": {"formation_energy_eV_per_atom": -0.942, "energy_above_hull_meV_per_atom": 22, "cohesive_energy_eV_per_atom": 4.65, "band_gap_eV": 0.0, "states_at_fermi_level_per_eV_per_atom": 0.45, "unenhanced_sommerfeld_coefficient_mJ_per_K2_per_mol_of_atoms": 1.07, "density_g_per_cm3": 10.95, "volume_Å3_per_atom": 17.5, "magnetic_order": "none", "formation_energy_with_spin_orbit_eV_per_atom": -0.937, "band_gap_with_spin_orbit_eV": 0.0, "states_at_fermi_level_with_spin_orbit_per_eV_per_atom": 0.42, "dimensions_of_bonding": 3, "is_polar": false, "nearest_neighbours_Å": {"Mg–Pt": 2.83, "Sc–Au": 2.83, "Sc–Pt": 2.83}, "neighbours": {"Sc": "4 Pt at 2.83 Å, 4 Au at 2.83 Å and 6 Mg at 3.27 Å", "Mg": "4 Pt at 2.83 Å, 4 Au at 2.83 Å and 6 Sc at 3.27 Å", "Pt": "4 Sc at 2.83 Å, 4 Mg at 2.83 Å and 6 Au at 3.27 Å", "Au": "4 Sc at 2.83 Å, 4 Mg at 2.83 Å and 6 Pt at 3.27 Å"}, "lowest_mixture_of_other_formulas": [{"formula": "MgAu", "space_group": "Pm-3m", "share_of_atoms": 0.5, "formation_energy_eV_per_atom": -0.61, "structure_is_from": "the Materials Project"}, {"formula": "ScPt", "space_group": "Cmcm", "share_of_atoms": 0.5, "formation_energy_eV_per_atom": -1.32, "structure_is_from": "OQMD"}], "energy_above_that_mixture_meV_per_atom": 22}, "notes_on_the_results": {"notes": ["The ScPt in the mixture lies 15 meV per atom below a measured form, which is in space group Pm-3m (COD 1523662).", "No lower state came from starting with parallel or opposed spins."]}, "run_times": {"relaxation_and_ground_state": ["The learned potential PET-MAD, first guess at the structure, which DFT may not use (4 atoms): 17 s on 4 vCPUs (Intel Xeon).", "r²SCAN single point, 8 runs: from 3 s (4 atoms, 8×8×8 k-mesh, light settings) to 13 s (8 atoms, 256 k-points, spin-polarised, light settings) on 4 vCPUs (AMD EPYC), summing to 51 s.", "r²SCAN relaxation, 2 runs (4 atoms, 4 steps): 7 s (8×8×8 k-mesh) and 10 s (15×15×15 k-mesh) on 4 vCPUs (AMD EPYC).", "r²SCAN single point with band energies (4 atoms, 9×9×9 k-mesh, bands at 108 k-points): 7 s on 4 vCPUs (AMD EPYC).", "r²SCAN single point with density of states (4 atoms, 2,000 k-points): 9 s on 4 vCPUs (AMD EPYC).", "r²SCAN+SOC single point with density of states (4 atoms, 2,000 k-points): 10 s on 16 vCPUs (AMD EPYC).", "Together these used 9.4 vCPU-minutes."]}}